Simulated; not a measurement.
{"material": "P3₂21 SiO₂(10-10) on monolayer MoS₂", "what": "A dielectric film's permittivity, and the inverse capacitance of its ideal interface, calculated in r²SCAN+rVV10", "check_against_measurements": "The interface capacitance from this method failed its check against measurements, so it is only an ideal, abrupt interface's and shouldn't be taken for a real device's. On six measured capacitors it did worse than guessing, being about 60 m²/F too low for two of amorphous Al₂O₃, for which sapphire stood in, and from 7 too low to 9 too high for the others. The permittivities were far better than guessing, but also missed the bars that were set beforehand: the static one through a few crystals with soft modes, and the electronic one narrowly.", "cell": {"method": "Both lattices are from r²SCAN+rVV10 in VASP, and the channel is strained to fit the film. This is the pair's smallest fit, whose faces needn't be those that would grow. The learned potential PET-MAD, with D3's dispersion, relaxed 32 placings and chose the endings and how the two lie, on a thicker channel that was then cut to one layer. r²SCAN+rVV10 in our DFT code then relaxed the stack to 0.01 eV/Å, within any symmetry that it nearly had, and with the channel's furthest plane of atoms held where that potential left it. The DFT runs have no spin. It wasn't searched for unstable modes, and nothing tests whether the two would react.", "film": {"bulk_lattice_lengths_A": [4.874, 4.874, 5.383], "atoms": 90, "thickness_between_outer_atoms_A": 20.3, "plane_at_the_interface_before_relaxing": "2 O"}, "channel": {"bulk_lattice_lengths_A": [3.175, 3.175, 12.402], "atoms": 18, "thickness_between_outer_atoms_A": 3.2, "plane_at_the_interface_before_relaxing": "6 S", "strain_in_the_plane": "+2.4% and −2.1%"}, "shortest_distance_across": "2.67 Å, from the channel's S to the film's O"}, "warnings": ["The film meets the channel with a bare cut of its crystal, whose atoms lack neighbours. A real, passivated face may lie further off, and each Å of vacuum adds 11.3 m²/F."], "definitions": "The permittivity is along the film's normal. For a film of thickness t, 1/C per area is t/(ε ε₀) plus this one interface's inverse capacitance, and a capacitor's other interface adds its own. t counts from where the film would begin if all its atoms had the density of its middle, and each Å by which that plane is moved into the film adds 11.29/ε m²/F. A negative value only means that the film acts thinner than t. The added oxide thickness is the same quantity in Å of SiO₂. The channel's quantum capacitance is left out, and is a further term in series, which can be far larger. Here t counts from 1.82 Å above the channel's highest atom. Our DFT code's own output counts t from the input's dielectric_boundary, midway between the two sides, so it prints another value.", "with_relaxed_ions": {"method": "r²SCAN+rVV10, on 6×3 k-points with 0.026 eV of Fermi–Dirac smearing. A charged sheet over the film draws in 3×10¹² electrons per cm², and the values come from a straight line through the potential's change in the film. The ions relax in its field, at 0 K, with the film free along its normal and in shear but clamped in its plane. Constant forces cancel those that the first relaxation left.", "program": "Our DFT code (PAW, 500 eV)", "known_error": "The permittivity was a median of 4% from measurements at room temperature, on 39 crystals, but four of the five measured above 30 came out 18 to 110% too high. The inverse capacitance failed its check, and in trials on about 40 stacks a thicker film, a tighter relaxation or an electrode's finer k-mesh moved it by up to 0.8 m²/F, but for one that then fell into another structure.", "warnings": ["Some of these results are doubtful; see the notes after them."], "errors_from_the_lines_bend_and_any_leak_alone": {"permittivity": 0.1, "inverse_capacitance_m2_per_F": 0.8}, "static_permittivity": 4.63, "inverse_interface_capacitance_m2_per_F": -7.2, "added_oxide_thickness_A": -2.5, "notes_on_the_results": {"warnings": ["The gate stack's results may be inaccurate because the permittivity varies by 2.8% near the middle of the film. Use a thicker film of one material.", "Relaxing the ions changes the inverse capacitance by 12 m²/F. So large a step can come from a soft shift of the whole film, which depends on this cell's own bonding."]}}, "with_frozen_ions": {"method": "r²SCAN+rVV10, on 6×3 k-points with 0.026 eV of Fermi–Dirac smearing. A charged sheet over the film draws in 3×10¹² electrons per cm², and the values come from a straight line through the potential's change in the film. The ions are frozen.", "program": "Our DFT code (PAW, 500 eV)", "known_error": "The permittivity was 5% too high on average, against 36 measured crystals. This inverse capacitance wasn't compared with measurements. A k-mesh twice as fine moved it by up to 0.3 m²/F on ten electrodes. VASP repeated it within 0.5 on five of the six stacks that had a value in both codes.", "errors_from_the_lines_bend_and_any_leak_alone": {"permittivity": 0.008, "inverse_capacitance_m2_per_F": 0.2}, "electronic_permittivity": 2.43, "inverse_interface_capacitance_m2_per_F": 5.2, "added_oxide_thickness_A": 1.8}, "bulk_crystal": {"method": "The dielectric response of the film's bulk crystal in r²SCAN+rVV10, along the film's normal, at 0 K and in a fixed cell", "program": "our DFT code", "known_error": "Against measurements, the electronic value was 5% too high on average (41 crystals). The static one was a median of 5% off (43), but up to 60% too high where a mode is soft, and over three times too high in rutile.", "pressure_at_this_lattice_GPa": -0.2, "static_permittivity": 4.51, "electronic_permittivity": 2.43}, "structure": {"about": "As relaxed above. The first 90 atoms are the film's.", "cell_in_the_plane_A": [[0.0, 5.383], [-9.748, 0.0]], "symbols": "O Si O O O Si Si O O O Si O O O Si Si O O O Si O O O Si Si O O O Si O O O Si Si O O O Si O O O Si Si O O O Si O O O Si Si O O O Si O O O Si Si O O O Si O O O Si Si O O O Si O O O Si Si O O O Si O O O Si Si O O S Mo S S Mo S S Mo S S Mo S S Mo S S Mo S", "positions_A": "-1.41 4.95 31.62; -5.46 3.88 30.97; -0.95 2.32 30.79; -4.12 4.16 30.12; -3.01 1.14 29.56; -1.52 1.71 29.40; -3.97 5.36 29.02; -0.57 0.59 28.74; -1.55 2.99 28.39; -3.41 4.72 27.65; -2.44 3.53 27.15; -3.33 2.30 26.60; -1.48 4.11 25.99; -0.48 1.10 25.41; -3.87 1.71 25.19; -1.45 -0.09 24.89; -2.92 0.52 24.66; -3.88 2.92 24.12; -0.91 4.69 23.50; -4.82 3.50 22.94; -0.91 2.32 22.34; -3.89 4.10 21.77; -2.91 1.09 21.15; -1.44 1.71 20.94; -3.88 -0.10 20.66; -0.46 0.53 20.43; -1.46 2.90 19.84; -3.37 4.65 19.26; -2.39 3.51 18.67; -3.25 2.32 18.01; -1.48 4.15 17.52; -0.44 1.01 16.91; -3.79 1.75 16.61; -1.40 5.23 16.33; -2.85 0.55 16.04; -3.82 2.93 15.47; -0.95 4.43 14.99; -4.82 3.70 14.44; -0.28 1.98 13.86; -4.08 4.52 13.19; -2.11 0.74 12.39; -0.54 1.46 12.28; -3.63 0.45 12.40; -9.34 0.15 11.88; -0.51 2.70 11.35; -6.29 4.95 31.65; -0.57 3.87 30.95; -5.84 2.33 30.78; -8.98 4.16 30.10; -7.89 1.14 29.54; -6.40 1.72 29.39; -8.85 5.35 29.01; -5.44 0.59 28.75; -6.43 2.99 28.37; -8.29 4.72 27.63; -7.32 3.53 27.13; -8.20 2.31 26.57; -6.35 4.12 25.99; -5.36 1.12 25.40; -8.75 1.70 25.18; -6.31 -0.08 24.88; -7.79 0.52 24.64; -8.79 2.89 24.09; -5.77 4.69 23.50; -9.72 3.50 22.92; -5.73 2.28 22.40; -8.78 4.12 21.77; -7.78 1.11 21.22; -6.29 1.71 21.00; -8.74 -0.07 20.68; -5.35 0.51 20.45; -6.29 2.93 19.94; -8.18 4.70 19.29; -7.24 3.50 18.76; -8.17 2.25 18.30; -6.29 4.12 17.60; -5.26 1.17 16.98; -8.73 1.68 16.88; -6.25 -0.03 16.55; -7.72 0.56 16.32; -8.77 2.97 15.94; -5.68 4.83 15.15; -9.53 3.36 14.57; -5.81 2.55 13.89; -8.37 4.16 13.79; -6.95 0.64 12.43; -6.24 2.08 12.40; -7.98 4.74 12.35; -4.67 1.56 11.92; -7.05 3.39 11.78; -0.83 4.87 6.02; -2.44 3.99 7.59; -0.82 4.87 9.12; -4.07 4.88 6.03; -5.69 4.00 7.59; -4.06 4.88 9.17; -2.45 2.18 6.03; -4.07 1.30 7.58; -2.43 2.17 9.13; -7.31 4.86 6.01; -8.95 3.98 7.56; -7.34 4.89 9.10; -5.68 2.20 6.01; -7.32 1.30 7.53; -5.72 2.18 9.11; -8.95 2.18 6.00; -0.82 1.30 7.57; -8.92 2.17 9.10"}, "run_times": ["structure search with the learned potential PET-MAD and D3 (126 atoms): 512 s on 16 vCPUs (AMD EPYC).", "r²SCAN+rVV10 relaxation of the stack in our DFT code (108 atoms): 576 s on 16 vCPUs (AMD EPYC).", "r²SCAN+rVV10 gating of the stack with frozen ions in our DFT code (108 atoms): 337 s on 16 vCPUs (AMD EPYC).", "r²SCAN+rVV10 gating of the stack with relaxed ions in our DFT code (108 atoms): 1,286 s on 32 vCPUs (AMD EPYC).", "r²SCAN+rVV10 dielectric response of the bulk crystal in our DFT code (9 atoms): 28 s on 16 vCPUs (AMD EPYC)."]}